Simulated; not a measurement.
{"formula": "Ce5Ir4", "space_group": "Pnma", "property": "Bader charges", "method": {"name": "r²SCAN, with Bader's analysis of the density", "program": "our DFT code", "known_error": "In our tests on over 100 crystals, our DFT code's and VASP's mean charges of an element differed by 0.01 e in the median, and by about 0.3 e at most, in perchlorates, where our DFT code's match a calculation with all the electrons."}, "notes": ["Sites are numbered by element in the order of the structure's list, and are given only where an element's atoms differ by 0.05 e or more.", "A Bader charge is not an oxidation state: in a salt it's usually smaller, and in an alloy it also counts how the atoms share the space.", "Our own script averages the atoms' charges, and gives any maximum of the density on a bond between two like atoms of a non-metal or metalloid to those atoms.", "Electrons between the atoms, as in an electride, count as an atom's unless the density has a maximum there.", "The values leave out spin–orbit coupling.", "The remaining notes are on the crystal's structure and ground state.", "r²SCAN leaves the 4f electron of trivalent Ce at the Fermi level, which can make an insulator a metal. A partly filled 4f shell has several states in r²SCAN, and a calculation can end in one that is up to 0.1 eV per atom above the lowest.", "r²SCAN can give a metal moments that are too large, or that the real one lacks, and can choose the wrong order."], "caution": "The crystal's structure or ground state is in some doubt; see the notes after the results.", "structure": {"cell": {"a": 7.399, "b": 14.782, "c": 7.586}, "sites": [["Ce", "4c", 0.1876, 0.25, 0.0242], ["Ce", "8d", 0.0076, 0.5927, 0.6779], ["Ce", "8d", 0.1547, 0.6208, 0.1653], ["Ir", "4c", 0.0461, 0.25, 0.6297], ["Ir", "4c", 0.3084, 0.25, 0.3682], ["Ir", "8d", 0.1877, 0.0369, 0.9578]], "relaxed_in": "r²SCAN", "starting_structure": "a measured one from the Crystallography Open Database"}, "values": {"mean_charges_e": {"Ce": 1.32, "Ir": -1.65}, "charges_of_unlike_sites_e": {"Ce1": 1.24, "Ce2": 1.39, "Ce3": 1.3, "Ir1": -1.57, "Ir2": -1.59, "Ir3": -1.73}, "mean_basin_volumes_Å3": {"Ce": 20.0, "Ir": 26.9}}, "ground_state": {"method": "r²SCAN", "program": "our DFT code", "energy_above_hull_meV_per_atom": 9, "magnetic_order": "ferromagnetic", "kind_of_order_is_decided_in_this_method": false}, "notes_on_the_results": {"notes": ["The remaining notes are on the crystal's structure and ground state.", "The magnetic order is undecided, since the lowest states are too close to rank with confidence."]}, "run_times": {"this_property": ["Our DFT code, r²SCAN single point with Bader charges, with its SCF unconverged (36 atoms, 120 k-points, spin-polarised): 24 min on 16 vCPUs (Intel Xeon).", "Our DFT code, r²SCAN single point with Bader charges (36 atoms, 120 k-points, spin-polarised): 64 min on 32 vCPUs (Intel Xeon).", "Together these used 41 vCPU-hours."]}}